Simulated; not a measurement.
{"formula": "Cs2K3AuP2", "space_group": "P6_3/mmc", "property": "effective masses", "method": {"name": "r²SCAN+rVV10 without spin–orbit coupling or phonons, as the bare bands' conductivity masses, averaged over each edge's carriers at 300 K", "program": "The DFT code and BoltzTraP2 26.3.1"}, "notes": ["A carrier's mass is the harmonic mean over directions.", "The distance to the next band is the least at one k-point, among the states within 0.1 eV of the edge."], "caution": "Some of these results are doubtful; see the notes after them.", "values": {"electron_mass_mₑ": 0.39, "electron_masses_by_direction_mₑ": {"in the ab plane": 0.38, "along c": 0.4}, "electron_density_of_states_mass_mₑ": 0.38, "effective_density_of_conduction_states_at_300_K_per_cm3": 5.8e+18, "conduction_bottom_at": "Γ", "distance_to_the_next_conduction_band_eV": 0.26, "hole_mass_mₑ": 1.4, "hole_masses_by_direction_mₑ": {"in the ab plane": 2.2, "along c": 0.8}, "hole_density_of_states_mass_mₑ": 3.3, "effective_density_of_valence_states_at_300_K_per_cm3": 1.5e+20, "valence_top_at": "M", "distance_to_the_next_valence_band_eV": 0.04}, "structure": {"cell": {"a": 5.679, "c": 20.013}, "sites": [["Cs", "4f", "1/3", "2/3", 0.0496], ["K", "2c", "1/3", "2/3", 0.25], ["K", "4e", 0, 0, 0.1554], ["Au", "2d", "1/3", "2/3", 0.75], ["P", "4f", "1/3", "2/3", 0.6311]], "relaxed_in": "r²SCAN+rVV10", "starting_structure": "a calculated one, made by putting other elements into a structure from the Materials Project or the Crystallography Open Database and relaxing it with the learned potential PET-OMat"}, "ground_state": {"method": "r²SCAN+rVV10", "program": "dft", "energy_above_hull_meV_per_atom": 0, "magnetic_order": "none"}, "notes_on_the_results": {"notes": ["The gap of these bands, 0.62 eV, is well under HSE06's with spin–orbit coupling, 1.04, so their edges may be other states than the real ones, or have other shapes.", "The remaining notes are on the crystal's structure and ground state.", "At its size, the gap in r²SCAN+rVV10 is typically 20 to 40% too narrow, by our tests, and can be under half the real one."], "on_the_method": {"known_error": "These bands' gap is far from HSE06's, which our tests don't cover, and a light band's mass can then be off by a factor of two or more."}}, "run_times": {"this_property": ["r²SCAN+rVV10 single point with band energies, 6 runs (16 atoms, 72 k-points): from 20 s (bands at 244 k-points) to 37 s (bands at 320 k-points) on 16 vCPUs, summing to 2.8 min.", "BoltzTraP2, band interpolation and Boltzmann transport (16 atoms, 6 bands, 578 irreducible k-points): 10 s on 4 vCPUs (AMD EPYC).", "Together these used 45 vCPU-minutes."]}}